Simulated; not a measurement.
{"formula": "Ca2HgUS6", "space_group": "R3", "property": "electric field gradients and quadrupole couplings", "method": {"name": "r²SCAN+rVV10", "program": "dft", "known_error": "These runs use's own PAW data, which differ from the ground state's."}, "notes": ["The gradients are for atoms at rest. Vzz is the tensor's principal value of largest size. A coupling is the size of eQVzz/h, for the isotope's tabulated quadrupole moment Q (Stone, IAEA, INDC(NDS)-0833, 2021). A site's number counts its element's sites in the structure's order.", "Spin–orbit coupling is left out, which can move the gradients at and beside Hg and U. In our tests it moved some heavy elements' by next to nothing, and Bi's in Bi₂Se₃ by over half.", "We haven't compared a gradient at Hg with measurement, so the known error doesn't cover it.", "The remaining notes are on the crystal's structure and ground state.", "The gap in r²SCAN+rVV10 is typically 20 to 30% too narrow, by our tests.", "With spin–orbit coupling a gap in r²SCAN+rVV10 is usually too narrow, so it needn't be nearer the real one than the gap without."], "caution": "Some of these results are doubtful; see the notes after them.", "values": {"sites": {"Ca1": {"Vzz_1e21_V_per_m2": 0.67, "asymmetry": 0.0, "isotope": "43Ca", "quadrupole_coupling_size_MHz": 0.658, "highest_NQR_line_MHz": 0.141}, "Ca2": {"Vzz_1e21_V_per_m2": 0.141, "asymmetry": 0.0, "isotope": "43Ca", "quadrupole_coupling_size_MHz": 0.139, "highest_NQR_line_MHz": 0.03}, "Hg": {"Vzz_1e21_V_per_m2": 55.5, "asymmetry": 0.0, "Vzz_axis": "along c", "isotope": "201Hg", "quadrupole_coupling_size_MHz": 519, "highest_NQR_line_MHz": 259}, "U": {"Vzz_1e21_V_per_m2": -4.68, "asymmetry": 0.0}, "S1": {"Vzz_1e21_V_per_m2": -1.06, "asymmetry": 0.91, "isotope": "33S", "quadrupole_coupling_size_MHz": 1.78, "highest_NQR_line_MHz": 1.01}, "S2": {"Vzz_1e21_V_per_m2": 9.05, "asymmetry": 0.25, "isotope": "33S", "quadrupole_coupling_size_MHz": 15.2, "highest_NQR_line_MHz": 7.67}}}, "structure": {"cell": {"a": 6.877, "c": 18.718}, "sites": [["Ca", "3a", 0, 0, 0], ["Ca", "3a", 0, 0, 0.4796], ["Hg", "3a", 0, 0, 0.2256], ["U", "3a", 0, 0, 0.7988], ["S", "9b", 0.0428, 0.3495, 0.3936], ["S", "9b", 0.0433, 0.6736, 0.5567]], "relaxed_in": "r²SCAN+rVV10", "starting_structure": "a calculated one from the Alexandria database"}, "ground_state": {"method": "r²SCAN+rVV10", "program": "dft", "energy_above_hull_meV_per_atom": 136, "magnetic_order": "none"}, "notes_on_the_results": {"notes": ["Where the asymmetry is near 1, Vzz's sign and axis say little."]}, "run_times": {"this_property": ["r²SCAN+rVV10 single point with electric field gradients (10 atoms, 196 k-points): 38 s on 4 vCPUs (Intel Xeon)."]}}